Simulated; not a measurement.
{"material": "P4₂/mnm CoGa₃(100) on Fm-3m HfN(100)", "family": "joints between two conductors", "design": {"substrate": "HfN", "film": "CoGa3", "fit": 1}, "method": "One abrupt interface between two stoichiometric slabs in vacuum, at 0 K, with the film strained to the substrate. Indices are on the axes of each space group's standard setting. Each crystal was relaxed beforehand in r²SCAN+rVV10 in VASP. The learned potential PET-MAD ranked its faces and endings, and with D3 chose the arrangement, and but for magnetic metals and some other magnets set the film's thinning and inner displacements and each slab's far face, which DFT holds as they are. r²SCAN+rVV10 in our DFT code (PAW, 480 eV, dipole correction) relaxed up to 6 Å on each side of the interface, and the same atoms of each slab alone, for up to three pairs of endings. The values are those of the pair with the highest work of separation less the cost of its two cuts, which is the potential's less what the bare slabs gain in DFT.", "check_against_measurements": {"summary": "The works were compared with published values for 30 pairs. The 6 pairs of solid elements, whose values rest on estimated surface energies, were 0.27 J/m² off (root mean square), but the 24 of a metal on a carbide, nitride or boride, mostly measured as liquid drops and then raised by 28% (the median by which the solid metals' calculated surface energies exceed their liquids' measured surface tensions), were 1.3 J/m² too high on average, and their differences hardly beat predicting none (1.15 against 1.26 J/m²). The work functions of 41 faces, nearly all of elements, were 0.31 eV off, and 0.11 eV too low on average. Works between other compounds, and the distance, are unchecked. About a fifth of the library was added after this comparison: most of its magnets, ordered alloys and semimetals, every crystal of over 24 atoms, and those with Pr, Nd or a noble gas.", "properties": {"work of separation": {"bar": "missed, with an error in a change of 1.18 J/m², against a bar of 0.45 and 1.44 for predicting no change", "least_change_taken_as_resolved": "1.45 J/m²"}, "contact potential": {"bar": "missed, with an error in a change of 0.41 eV, against a bar of 0.30 and 0.82 for predicting no change", "least_change_taken_as_resolved": "0.45 eV"}}}, "warnings": ["Nothing tests how far the two crystals would react in time, or whether this interface could be grown. Other faces, endings or oxygen contents can give very different values."], "substrate": {"formula": "HfN", "space_group": "Fm-3m", "lattice_lengths_A": [4.514, 4.514, 4.514], "face": "(100)", "cells_in_the_ending": 1, "outer_planes_before_relaxing": "HfN, HfN at 2.3 Å", "on_the_relaxed_bare_face": "each element's outermost atom lies at a depth of 0.0 Å for N and 0.2 Å for Hf", "bare_work_function_eV": 2.15}, "film": {"formula": "CoGa3", "space_group": "P4_2/mnm", "lattice_lengths_A": [6.161, 6.161, 6.355], "face": "(100)", "cells_in_the_ending": 1, "outer_planes_before_relaxing": "CoGa₂, CoGa₂ at 1.2 Å, Ga₂ at 2.1 Å", "on_the_relaxed_bare_face": "each element's outermost atom lies at a depth of 0.0 Å for Ga and 0.1 Å for Co", "note": "The lattice lengths are the unstrained crystal's, and the bare levels the strained film's.", "bare_work_function_eV": 4.22}, "fit": "1 cell of CoGa₃(100) on 4 of HfN(100), with [001] along [011], in 40.8 Å² and 80 atoms; the film is strained by +3.6% and +0.5% in the plane and −1.1% along its normal", "values": {"work_of_separation_J_per_m2": 2.1, "shortest_distance_across_A": 2.02, "contact_potential_eV": 2.07}, "standard_errors": {"work_of_separation_J_per_m2": 0.03, "contact_potential_eV": 0.21, "shortest_distance_across_A": 0.11}, "definitions": {"work_of_separation_J_per_m2": "The energy to part the interface into two relaxed slabs, with the film still strained.", "shortest_distance_across_A": "The shortest distance between an atom of the substrate and one of the film.", "contact_potential_eV": "The film's work function less the substrate's, on the bare faces that join.", "standard_errors": "Rough allowances for tied endings, a field in a slab, charge in r²SCAN's bands or a semimetal's gap on the k-mesh. They aren't statistical, and leave out the method's own error."}, "search": ["the learned potential PET-MAD, with D3's dispersion, relaxed 30 placings of 3 pairs of endings, and has a work of separation of 1.93 J/m² for this one", "HfN ends, before relaxing and in one cell of its face, in HfN, HfN at 2.3 Å", "CoGa₃ ends, before relaxing and in one cell of its face, in CoGa₂, CoGa₂ at 1.2 Å, Ga₂ at 2.1 Å"], "other_endings": ["in the same DFT with CoGa₃ ending in Ga₂, CoGa₂ at 0.9 Å, CoGa₂ at 2.1 Å, which ranks 0.03 J/m² behind: contact potential +2.49 eV and work of separation 2.04 J/m², with a bare work function of 4.65 eV for CoGa₃ and Ga–N nearest across (its joined cell's furthest atom, of Ga, moved 0.58 Å)", "in the same DFT with CoGa₃ ending in Ga, CoGa₂ at 0.9 Å, CoGa₂ at 2.1 Å (the cut goes through a plane of Ga₂, and leaves it partly filled, with Ga), which ranks 0.07 J/m² behind: contact potential +2.21 eV and work of separation 2.08 J/m², with a bare work function of 4.37 eV for CoGa₃ and Ga–N nearest across (its joined cell's furthest atom, of Ga, moved 0.57 Å)", "another pair of endings ties with the first, in this ranking or in the potential's alone, so its values could have come first"], "bonding": "shortest distance across 2.02 Å (Co–N, the film's atom first); contacts within 1.17 times their covalent radii and 0.7 Å of both atoms' shortest: Co–N 2.5 per nm² at 2.02 Å, Ga–Hf 14.7 per nm² at 2.75–3.19 Å", "structure": {"cell_A": [[6.384, 0.0, 0.0], [0.0, 6.384, 0.0], [0.0, 0.0, 38.4]], "symbols": "Hf N Hf N Hf N Hf N Hf N Hf N Hf N Hf N Hf N Hf N Hf N Hf N Hf N Hf N Hf N Hf N Hf N Hf N Hf N Hf N Hf N Hf N Hf N Hf N Ga Ga Ga Ga Co Co Ga Ga Ga Ga Ga Ga Co Co Ga Ga Ga Ga Ga Ga Co Co Ga Ga Ga Ga Ga Ga Co Co Ga Ga", "substrate_atoms": 48, "positions_from_the_learned_potential_A": [[1.6, 1.6, 6.93], [0.01, 6.38, 6.73], [0.0, 6.38, 9.09], [1.6, 1.6, 9.07], [1.6, 1.6, 11.34], [0.0, 0.0, 11.34], [6.38, 0.0, 13.6], [1.6, 1.6, 13.57], [1.59, 1.62, 15.84], [0.01, 6.38, 15.9], [6.36, 6.37, 18.1], [1.6, 1.64, 17.97], [1.6, 4.79, 6.93], [0.01, 3.19, 6.73], [0.0, 3.19, 9.09], [1.6, 4.79, 9.07], [1.6, 4.79, 11.34], [0.0, 3.19, 11.34], [6.38, 3.2, 13.6], [1.6, 4.79, 13.6], [1.59, 4.77, 15.86], [0.0, 3.2, 15.96], [6.37, 3.16, 18.35], [1.6, 4.77, 18.11], [4.79, 1.6, 6.93], [3.2, 6.38, 6.73], [3.19, 6.38, 9.09], [4.79, 1.6, 9.07], [4.79, 1.6, 11.34], [3.19, 0.0, 11.34], [3.19, 0.0, 13.6], [4.79, 1.6, 13.57], [4.79, 1.62, 15.83], [3.18, 6.38, 15.9], [3.21, 6.37, 18.1], [4.79, 1.59, 17.98], [4.79, 4.79, 6.93], [3.2, 3.19, 6.73], [3.19, 3.19, 9.09], [4.79, 4.79, 9.07], [4.79, 4.79, 11.34], [3.19, 3.19, 11.34], [3.19, 3.2, 13.6], [4.79, 4.79, 13.58], [4.79, 4.76, 15.85], [3.19, 3.2, 15.96], [3.2, 3.16, 18.35], [4.79, 4.78, 18.07], [1.61, 2.85, 31.4], [4.77, 3.13, 31.67], [3.06, 5.24, 30.54], [0.14, 5.24, 30.54], [1.6, 0.73, 30.36], [4.79, 4.04, 29.3], [6.27, 2.02, 29.43], [3.32, 2.02, 29.42], [4.79, 6.21, 28.4], [1.6, 6.2, 28.33], [3.26, 3.99, 27.47], [6.33, 3.98, 27.48], [4.8, 2.01, 27.44], [1.6, 5.19, 26.27], [0.05, 0.76, 26.25], [3.11, 0.82, 26.27], [1.6, 3.0, 25.33], [4.79, 3.01, 25.33], [3.16, 5.22, 24.44], [0.05, 5.2, 24.42], [1.6, 0.8, 24.42], [4.79, 4.03, 23.21], [6.37, 2.05, 23.25], [3.22, 2.06, 23.25], [4.79, 6.18, 22.28], [1.61, 5.87, 22.37], [3.32, 3.97, 21.18], [6.25, 3.97, 21.18], [4.8, 2.05, 21.48], [1.6, 5.22, 20.05], [0.31, 1.0, 20.64], [2.89, 1.01, 20.64]], "relaxed_positions_A": [[1.6, 1.6, 6.93], [0.01, 6.38, 6.73], [0.0, 6.38, 9.09], [1.6, 1.6, 9.07], [1.6, 1.6, 11.34], [0.0, 0.0, 11.34], [6.38, -0.01, 13.63], [1.6, 1.6, 13.56], [1.59, 1.63, 15.85], [0.0, 6.4, 15.93], [6.37, 6.39, 18.14], [1.59, 1.65, 17.99], [1.6, 4.79, 6.93], [0.01, 3.19, 6.73], [0.0, 3.19, 9.09], [1.6, 4.79, 9.07], [1.6, 4.79, 11.34], [0.0, 3.19, 11.34], [6.38, 3.21, 13.62], [1.6, 4.8, 13.59], [1.6, 4.78, 15.86], [-0.0, 3.2, 15.98], [6.37, 3.17, 18.32], [1.6, 4.78, 18.1], [4.79, 1.6, 6.93], [3.2, 6.38, 6.73], [3.19, 6.38, 9.09], [4.79, 1.6, 9.07], [4.79, 1.6, 11.34], [3.19, 0.0, 11.34], [3.19, -0.01, 13.63], [4.79, 1.6, 13.55], [4.79, 1.62, 15.83], [3.19, 6.4, 15.93], [3.21, 6.39, 18.14], [4.79, 1.6, 17.98], [4.79, 4.79, 6.93], [3.2, 3.19, 6.73], [3.19, 3.19, 9.09], [4.79, 4.79, 9.07], [4.79, 4.79, 11.34], [3.19, 3.19, 11.34], [3.19, 3.21, 13.62], [4.79, 4.79, 13.56], [4.79, 4.78, 15.83], [3.19, 3.2, 15.98], [3.2, 3.17, 18.32], [4.79, 4.8, 18.07], [1.61, 2.82, 31.44], [4.77, 3.1, 31.7], [3.05, 5.21, 30.58], [0.14, 5.2, 30.57], [1.6, 0.7, 30.4], [4.79, 4.01, 29.34], [6.26, 1.99, 29.46], [3.31, 1.99, 29.46], [4.79, 6.18, 28.43], [1.6, 6.17, 28.37], [3.26, 3.95, 27.51], [6.33, 3.94, 27.51], [4.8, 1.97, 27.48], [1.6, 5.15, 26.31], [0.05, 0.73, 26.28], [3.11, 0.79, 26.3], [1.6, 2.97, 25.37], [4.79, 2.97, 25.37], [3.2, 5.19, 24.48], [0.03, 5.16, 24.45], [1.6, 0.75, 24.44], [4.79, 3.97, 23.21], [6.37, 2.0, 23.28], [3.21, 2.0, 23.27], [4.79, 6.12, 22.22], [1.62, 5.76, 22.41], [3.3, 3.89, 21.17], [6.28, 3.9, 21.17], [4.8, 1.98, 21.51], [1.6, 5.22, 20.07], [0.35, 1.04, 20.66], [2.86, 1.05, 20.66]], "largest_force_eV_per_A": 0.019}, "run_times": ["structure search with the learned potential PET-MAD and D3 (80 atoms): 226 s on 16 vCPUs (AMD EPYC).", "r²SCAN+rVV10 relaxation of a slab in our DFT code, 7 runs (32 to 80 atoms): 75 to 469 s each on 16 vCPUs (AMD EPYC, Intel Xeon).", "r²SCAN+rVV10 single point of a slab in our DFT code, 7 runs (32 to 80 atoms): 38 to 379 s each on 16 vCPUs (Intel Xeon)."]}